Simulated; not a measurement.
{"formula": "YV6Sn6", "space_group": "P6/mmm", "property": "electric field gradients and quadrupole couplings", "method": {"name": "r²SCAN", "program": "dft", "known_error": "In our tests on 74 crystals, 83 quadrupole couplings of various elements lay typically 10% from the measured ones, and within 25% four times in five, though small ones can be far off."}, "notes": ["The gradients are for atoms at rest. Vzz is the tensor's principal value of largest size. A coupling is the size of eQVzz/h, for the isotope's tabulated quadrupole moment Q (Stone, IAEA, INDC(NDS)-0833, 2021). A site's number counts its element's sites in the structure's order.", "Spin–orbit coupling is left out, which can move the gradients at and beside Sn. In our tests it moved some heavy elements' by next to nothing, and Bi's in Bi₂Se₃ by over half.", "The remaining notes are on the crystal's structure and ground state.", "r²SCAN puts grey tin, the reference for Sn, about 0.1 eV per atom too far below white tin, the metal (against the real difference in Mehl et al., arXiv:2010.07168). So a metal's formation energy can be about 0.1 eV too high for each Sn atom, as our fit to measured intermetallics also finds, with a wide scatter. That changes its energy above the hull only where elemental Sn is a competing phase."], "caution": "Some of these results are doubtful; see the notes after them.", "structure": {"cell": {"a": 5.477, "c": 9.219}, "sites": [["Y", "1a", 0, 0, 0], ["V", "6i", 0.5, 0, 0.2486], ["Sn", "2c", "1/3", "2/3", 0], ["Sn", "2d", "1/3", "2/3", 0.5], ["Sn", "2e", 0, 0, 0.3296]], "relaxed_in": "r²SCAN", "starting_structure": "a calculated one from the Materials Project"}, "values": {"sites": {"Y": {"Vzz_1e21_V_per_m2": -1.75, "asymmetry": 0.0}, "V": {"Vzz_1e21_V_per_m2": -5.89, "asymmetry": 0.96, "Vzz_axis": "at right angles to c", "isotope": "51V", "quadrupole_coupling_size_MHz": 7.41, "highest_NQR_line_MHz": 1.43}, "Sn1": {"Vzz_1e21_V_per_m2": -18.7, "asymmetry": 0.0}, "Sn2": {"Vzz_1e21_V_per_m2": -25.9, "asymmetry": 0.0}, "Sn3": {"Vzz_1e21_V_per_m2": 12.4, "asymmetry": 0.0}}}, "ground_state": {"method": "r²SCAN", "program": "dft", "energy_above_hull_meV_per_atom": 8, "magnetic_order": "none"}, "notes_on_the_results": {"notes": ["By Löwdin's projections, V's d orbitals hold 4.01 electrons, and dxy + dx²−y² − (dxz + dyz)/2 − dz² is −0.17, with z along the axis of Vzz. These counts move charge from anions to cations, so they compare only between sites with like neighbours, and to about 0.03 electron. A positive imbalance makes Vzz more positive, but uneven p orbitals, which aren't counted, often outweigh it.", "At Y, Sn1, Sn2 and Sn3, a coarser mesh of k-points may change the gradient by up to a quarter, or by 0.04 × 10²¹ V/m² where it is small.", "Where the asymmetry is near 1, Vzz's sign and axis say little."]}, "run_times": {"this_property": ["r²SCAN single point with electric field gradients (13 atoms, 1,008 k-points): 8 s on 16 vCPUs (AMD EPYC).", "r²SCAN single point with electric field gradients (13 atoms, 486 k-points): 19 s on 4 vCPUs (AMD EPYC).", "r²SCAN single point (13 atoms, 486 k-points): 23 s on 4 vCPUs (AMD EPYC).", "Together these used 4.9 vCPU-minutes."]}}